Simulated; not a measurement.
{"formula": "Sc4Bi2SbTe", "space_group": "P2/m", "property": "optical response and colour of a metal", "method": {"name": "r²SCAN+rVV10", "program": "dft", "known_error": "In our tests on 21 metals, its reflectance near 633 nm missed the measured one by 4 percentage points in the median, but by 19 to 28 in copper, TiN and AuAl₂, and in an earlier test by 38 in VN."}, "notes": ["The spectrum is that of independent particles, without local fields or spin–orbit coupling. The free electrons' damping isn't calculated, but taken as 0.1 eV. The transitions between bands are smeared by 0.1 eV, and their lifetimes, which would smooth peaks and dips, are left out.", "A reflectance is a flat surface's at normal incidence, and the colour is that of its mirror reflection in daylight. They and ε are means over polarisations. The film is free-standing and has that mean ε, and the sunlight is AM1.5G. The sphere is far smaller than the wavelength, and a value for a range is a mean over photon energy.", "The lowest plasmon is taken as the first energy at which ε₁ rises through zero with an ε₂ under 2, or under 5 if that zero is sharp. The strongest peak of energy loss can lie far higher. Over 8 eV ε₁ often grazes zero, so the plasmon can be many eV wide, and another zero could have counted. Its energy hasn't been tested against measurement."], "values": {"unscreened_plasma_energy_of_free_electrons_eV": 3.36, "polarisation_of_plasmon_and_onset": "none, as they are those of the mean ε", "lowest_plasmon_eV": 15.77, "interband_onset_eV": null, "reflectance_percent": {"450 nm": 43, "550 nm": 42, "633 nm": 41, "650 nm": 41}, "permittivity_at_633_nm": {"ε1": 9.6, "ε2": 13}, "interband_ε2": {"0.5 eV": 6.6, "0.75 eV": 8.9, "1 eV": 10, "1.25 eV": 11, "1.5 eV": 11, "2 eV": 13, "3 eV": 14, "5 eV": 7.8}, "colour_CIELAB": {"L*": 71, "a*": 0, "b*": -2, "C*": 2}, "sunlight_absorbed_by_an_opaque_piece_percent": 58, "daylight_through_a_10_nm_film_percent": 31, "width_of_hyperbolic_range_eV": 0.0, "absorption_of_a_small_sphere_in_water_um2_per_um3": {"400 to 700 nm": 12, "700 to 1350 nm": 5.9}, "mean_interband_ε2_from_800_to_2500_nm": 9.8}, "structure": {"cell": {"a": 7.246, "b": 4.185, "c": 7.254, "beta": 109.44}, "sites": [["Sc", "2m", 0.2443, 0, 0.7457], ["Sc", "2n", 0.2453, 0.5, 0.2506], ["Bi", "1a", 0, 0, 0], ["Bi", "1e", 0.5, 0.5, 0], ["Sb", "1f", 0, 0.5, 0.5], ["Te", "1g", 0.5, 0, 0.5]], "relaxed_in": "r²SCAN+rVV10", "starting_structure": "a calculated one from the Alexandria database"}, "ground_state": {"method": "r²SCAN+rVV10", "program": "dft", "energy_above_hull_meV_per_atom": 18, "magnetic_order": "none"}, "notes_on_the_results": {"notes": ["The mean ε₁ first rises through zero at 0.74 eV, but with an ε₂ of 11 that is too damped to count as a plasmon. The lowest zero that is sharp, or has little loss, is the plasmon at 15.77 eV.", "Up to 8 eV, the mean ε₂ of the transitions between bands has a local peak of 14 at 2.7 eV. It is already over 1 at 0.3 eV, the lowest energy that is looked at, so no onset is given. A clear window, in which it stays under 1 just above the plasmon, is looked for only where the plasmon lies under 5 eV.", "Between 0.5 and 5 eV, a small sphere of it in water absorbs with its most prominent peak at 0.71 eV, where its cross-section for each volume is 6.5 μm² per μm³ and ε is −2.0 + 11i for the polarisation that absorbs most. By 5 eV that cross-section has risen further, to 61. The sphere's plasmon needs ε₁ near −3.5 and a small ε₂.", "From 5.51 eV to 5.66 eV, ε₁ is negative for one polarisation and positive for another. But to count as hyperbolic it has to be larger in size than ε₂ in both, and no such range is 0.05 eV wide. Within that stretch it comes nearest at 5.60 eV, where ε is −0.47 + 7.5i along a and 0.13 + 7.6i perpendicular to the ab plane."]}, "run_times": {"this_property": ["r²SCAN+rVV10 single point with independent-particle optics (8 atoms, 288 k-points, 72-point k-mesh for the optics, 132 bands, k·p interpolation between the k-points): 29 s on 16 vCPUs (AMD EPYC)."]}}